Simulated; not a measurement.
{"formula": "Sn4TeS3", "space_group": "Pm", "property": "band gap under pressure", "method": {"name": "r²SCAN+rVV10, from cells of slightly less and more volume with the shape and atoms relaxed, at 0 K", "program": "dft", "known_error": "In our tests of r²SCAN on nine mostly stiff crystals without moments, the gap's dE/d ln V was on average 1.0 eV from the measured one and its dE/dP 7 meV per GPa, though a soft crystal's error per GPa can be many times that."}, "notes": ["Its molecules, chains or layers are only weakly bound to one another, so the modulus, and any slope per GPa, is rough.", "The slopes leave out spin–orbit coupling, which can change them.", "The remaining notes are on the crystal's structure and ground state.", "Without spin–orbit coupling, a narrow gap in r²SCAN+rVV10 of a compound of Sb, Te, Hg or Tl can be too wide as well as too narrow."], "caution": "Some of these results are doubtful; see the notes after them.", "structure": {"cell": {"a": 4.664, "b": 4.065, "c": 11.295, "beta": 90.16}, "sites": [["Sn", "1a", 0, 0, 0], ["Sn", "1a", 0.1955, 0, 0.4691], ["Sn", "1b", 0.4037, 0.5, 0.7254], ["Sn", "1b", 0.702, 0.5, 0.2116], ["Te", "1a", 0.8493, 0, 0.7415], ["S", "1a", 0.3414, 0, 0.2413], ["S", "1b", 0.351, 0.5, 0.9572], ["S", "1b", 0.8361, 0.5, 0.4359]], "relaxed_in": "r²SCAN+rVV10", "starting_structure": "a calculated one, made by putting other elements into a structure from the Materials Project or the Crystallography Open Database and relaxing it with the learned potential PET-OMat"}, "values": {"gap_slope_with_pressure_meV_per_GPa": null, "gap_slope_with_log_volume_eV": null, "least_direct_gap_slope_with_log_volume_eV": 2.02, "hydrostatic_bulk_modulus_GPa": 29.2}, "ground_state": {"method": "r²SCAN+rVV10", "program": "dft", "energy_above_hull_meV_per_atom": 32, "band_gap_eV": 0.6, "band_gap_with_spin_orbit_eV": 0.56, "magnetic_order": "none"}, "notes_on_the_results": {"notes": ["With 2% less and more volume (steps of 0.02 in ln V), and the shape and atoms relaxed, the pressure changes by +0.63 and −0.54 GPa, which is a bulk modulus of 29.2 GPa. Each 1% of volume changes a by 0.58%, b by 0.08% and c by 0.34%, and the angles too.", "The r²SCAN+rVV10 gap changes by −38 meV when squeezed and by +48 meV when stretched. Those make no single slope. The squeezed side alone gives a dE/d ln V of 1.90 eV and the stretched side 2.42, and neither counts as a result.", "The least direct gap changes by −39 meV when squeezed and by +42 meV when stretched, so its dE/d ln V is 2.02 eV and its dE/dP is −69.3 meV per GPa."]}, "run_times": {"this_property": ["r²SCAN+rVV10 relaxation in a fixed cell, 7 runs (8 atoms, 192 k-points): from 9 s (1 step) to 27 s (7 steps) on 16 vCPUs (AMD EPYC), summing to 2.2 min.", "r²SCAN+rVV10 single point with band energies, 3 runs (8 atoms, 100 k-points, bands at 58 k-points): 6 to 7 s each on 16 vCPUs (AMD EPYC), summing to 19 s.", "Together these used 40 vCPU-minutes."]}}